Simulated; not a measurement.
{"formula": "OsTe2Cl12", "space_group": "P-1", "property": "band gap", "method": {"name": "HSE06, without phonons or spin–orbit coupling", "program": "dft", "known_error": "In our one test on a magnet of a 4d or 5d metal HSE06's gap was about 2 eV wider than the measured one, and in 44 magnetic insulators of 3d metals it missed by 0.7 eV on average."}, "notes": ["Whether the gap is direct is judged in the zone of the magnetic cell, which is twice as large as the crystal's primitive cell and folds its bands.", "Spin–orbit coupling, which is left out, may change this gap.", "The remaining notes are on the crystal's structure and ground state.", "The magnetic orders were compared without spin–orbit coupling, which is strong on Os, and can change which is lowest.", "r²SCAN+rVV10 can choose the wrong magnetic order, or give one to a crystal that really has none."], "caution": "The crystal's structure or ground state is in some doubt; see the notes after the results.", "structure": {"cell": {"a": 6.461, "b": 6.927, "c": 10.538, "alpha": 70.94, "beta": 76.24, "gamma": 64.45}, "sites": [["Os", "1a", 0, 0, 0], ["Te", "2i", 0.249, 0.2559, 0.2474], ["Cl", "2i", -0.0045, 0.0219, 0.2169], ["Cl", "2i", 0.0343, 0.6947, 0.5687], ["Cl", "2i", 0.0813, 0.3194, 0.9041], ["Cl", "2i", 0.3926, 0.7903, 0.9935], ["Cl", "2i", 0.4323, 0.436, 0.308], ["Cl", "2i", 0.4863, 0.9032, 0.3591]], "relaxed_in": "r²SCAN+rVV10", "starting_structure": "a calculated one from the Materials Project"}, "values": {"band_gap_eV": 1.37, "gap_type": "direct", "least_direct_gap_eV": 1.37, "band_gap_with_spin_orbit_eV": null}, "ground_state": {"method": "r²SCAN+rVV10", "program": "dft", "energy_above_hull_meV_per_atom": 2, "band_gap_eV": 0.38, "band_gap_with_spin_orbit_eV": 0.39, "magnetic_order": "antiferromagnetic", "kind_of_order_is_decided_in_this_method": false}, "notes_on_the_results": {"notes": ["HSE06 with spin–orbit coupling isn't set up here for magnets. The change that the coupling makes in r²SCAN+rVV10 would leave a gap of 1.38 eV, but what it does to this partly filled shell there needn't hold in HSE06.", "The remaining notes are on the crystal's structure and ground state.", "Learned potentials relaxed some other structures of this formula and put them higher, and DFT didn't calculate them, so one may still be lower.", "The magnetic order is undecided, since the lowest states are too close to rank with confidence.", "The gap depends on the order: in r²SCAN+rVV10 and on the same k-points, another state, with a net moment of 2.0 μB per formula unit, has a gap that is 0.13 eV narrower.", "The ground state's band edges weren't searched for again with spin–orbit coupling, so its gap with that may be too wide."]}, "run_times": {"this_property": ["HSE06 single point with band energies (30 atoms, 12 k-points, bands at 6 k-points, spin-polarised): 86 s on 32 vCPUs (AMD EPYC)."]}}